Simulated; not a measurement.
{"material": "amorphous SiO₂/largely crystalline HfO₂ with an oxide layer of 75% Ca and 25% La", "family": "dipole layers between amorphous silica and largely crystalline hafnia", "design": {"dopant": "La", "codopant": "Ca", "share": 75}, "added_cations_1e14_per_cm2": {"Ca": 5.44, "La": 1.81}, "method": "Learned potentials made this structure. NEP89 quenched the two films, and PET-MAD relaxed them, and then, with every mass set to 25 u, melted the middle of the stack at 5000 K, held it at 3200 K for 4.5 ps, cooled it to 1400 K in 9 ps and then to 100 K, and relaxed it. r²SCAN at 500 eV (PAW, Γ point, dipole correction) then relaxed it for up to 12 steps, towards 0.12 eV/Å. Atoms tagged 0 stayed where the potentials put them, and those tagged 2 moved as one body. The undoped stacks' and crystalline oxides' values were calculated beforehand in the DFT code, with the same PAW files. A threshold shift is the vacuum step of a blank, which is the same stack with a layer of HfO₂, less this stack's.", "check_against_measurements": "This method missed its check: for six elements, differences between mean shifts were 0.32 V off, where 0.25 was allowed and predicting no change gives 0.44. That supports a large change's direction, and not its size. The other quantities are unchecked. No measured shift was compared for Ca.", "limits": "There is no silicon channel, gate metal or fixed charge, and the layer was put at the interface by hand. The potentials have no explicit long-range electrostatics. PET-MAD's energies favour large dipoles more than r²SCAN's do, so it probably exaggerates differences between layers. The slab's free faces can set its gap. The melt's height is fixed by an assumed volume for each oxide, which the added thickness mostly repeats.", "note": "This is one small glass. Its step scatters from glass to glass by 0.6 to 1.2 V, depending on the layer, so only the mean of many is a prediction. A state's shares are as the DFT code divides it among the atoms, and another division would give other shares.", "zero_of_the_shifts": "The blank only adds HfO₂ to HfO₂, which should shift nothing, yet its vacuum step lies 0.26 ± 0.05 V from that of the stack with no layer, for an unknown cause. So the zero of these shifts is unsure by about that much, and those from the blank were mostly more negative than the measured ones.", "threshold_shift_of_all_cells_V": {"mean": -0.811, "standard_error": 0.077, "cells": 128, "mean_from_the_stack_with_no_layer": -0.547}, "r2SCAN": {"vacuum_step_hafnia_less_silica_eV": 0.592, "slab_gap_eV": 3.536, "highest_filled_state_shares": {"O": 0.95, "Si": 0.0, "Hf": 0.05, "Ca": 0.0, "La": 0.0}, "lowest_empty_state_shares": {"O": 0.65, "Si": 0.18, "Hf": 0.02, "Ca": 0.08, "La": 0.08}, "threshold_shift_V": -2.181, "largest_force_left_eV_per_angstrom": 0.082, "dopants": {"Ca": {"effective_coordination_number": 5.11, "oxygen_bond_angstrom": 2.408, "share_of_its_oxygens_on_Si": 0.31, "share_of_its_oxygens_on_Hf": 0.79}, "La": {"effective_coordination_number": 4.7, "oxygen_bond_angstrom": 2.383, "share_of_its_oxygens_on_Si": 0.4, "share_of_its_oxygens_on_Hf": 0.6}}, "Si_O_Si_bridges": 42, "oxygens_on_one_Si": 11, "O_O_bonds": 0}, "structure_from_the_learned_potentials": {"cell_angstrom": [10.5, 10.5, 29.0], "elements": "O Si O O Si O O O O O O O Si Si O O Si Si O O Si O O O O O O Si Si O Si Si O Si Si Si O Si O O O Si Si O O O O O Si Si O O Si Si O O O O O O Si O O O O Si O O O O Si O O O O Hf O O Hf O O O O O O O Hf O O O O O O Hf O O O O Hf O O O Hf Hf O O Hf Hf O O O O O O O O Hf O Hf O Hf Hf O Hf O Hf O Hf O Hf Hf O Hf O O Hf O Hf Hf O O Hf O Hf Ca O La Ca Ca Ca O Ca O O O O La O O Ca O", "tags": "11101010001001110000010010011111101100010101111100010010000101001011001012222211221111222121212211221211112221111112122212222121211121212221121111111111111111111", "positions_angstrom": [[0.35, 7.918, 12.308], [1.708, 8.69, 11.815], [0.281, 1.448, 10.164], [10.174, 3.996, 5.351], [4.346, 2.015, 11.066], [6.128, 1.006, 5.828], [5.672, 1.386, 10.372], [4.032, 7.667, 8.452], [0.287, 7.834, 7.666], [8.171, 8.088, 8.016], [3.049, 8.4, 12.683], [9.475, 1.37, 5.742], [5.433, 10.312, 6.723], [3.229, 4.66, 9.606], [9.638, 8.529, 10.057], [8.851, 9.725, 12.362], [9.619, 8.668, 8.416], [2.504, 10.096, 6.984], [2.319, 4.42, 5.729], [2.261, 8.677, 6.182], [0.765, 8.012, 6.122], [6.812, 7.02, 10.022], [1.303, 0.606, 6.611], [10.314, 9.224, 5.511], [6.259, 5.167, 11.836], [5.412, 8.695, 6.405], [7.575, 3.194, 5.652], [4.656, 4.969, 11.61], [4.573, 8.799, 12.166], [4.071, 5.878, 10.363], [6.805, 6.722, 11.596], [9.365, 2.256, 10.443], [9.711, 3.814, 9.964], [4.936, 7.294, 7.148], [3.808, 9.267, 16.553], [1.536, 1.313, 11.179], [6.409, 2.52, 7.955], [6.594, 1.3, 9.016], [6.242, 6.45, 7.595], [1.799, 4.537, 10.198], [8.523, 5.543, 8.574], [9.354, 8.371, 11.686], [10.264, 0.127, 6.395], [8.094, 1.456, 9.676], [1.49, 2.4, 12.381], [5.575, 7.502, 12.3], [4.362, 3.608, 10.524], [5.293, 9.978, 12.911], [9.132, 2.937, 6.059], [0.816, 5.0, 5.983], [6.099, 10.469, 8.206], [2.023, 8.107, 10.329], [6.217, 2.586, 6.33], [9.75, 4.507, 8.448], [3.632, 4.774, 12.813], [9.269, 3.171, 7.663], [0.504, 5.069, 7.581], [4.152, 6.164, 6.271], [0.719, 6.55, 5.418], [4.361, 9.17, 10.565], [3.755, 4.588, 6.502], [6.329, 7.395, 16.727], [2.544, 9.824, 8.576], [3.454, 4.271, 8.066], [8.321, 7.109, 12.055], [7.463, 6.754, 8.588], [2.996, 1.383, 10.463], [9.028, 2.207, 12.019], [3.888, 0.28, 6.582], [4.923, 3.544, 6.003], [3.279, 8.673, 9.462], [9.679, 10.195, 7.858], [0.003, 0.112, 15.693], [2.757, 2.42, 21.629], [0.031, 2.412, 21.824], [4.161, 7.661, 22.12], [2.789, 0.663, 23.58], [8.04, 0.664, 23.581], [3.027, 5.834, 19.236], [8.786, 7.998, 15.446], [0.025, 5.908, 21.828], [8.035, 4.163, 23.595], [2.566, 5.872, 17.138], [2.71, 2.871, 17.263], [7.49, 0.16, 17.568], [2.224, 1.489, 14.932], [9.408, 4.159, 22.12], [2.785, 4.16, 23.59], [0.35, 0.657, 23.639], [8.17, 2.84, 18.236], [2.748, 5.906, 21.632], [7.764, 6.218, 18.596], [7.998, 5.906, 21.634], [1.348, 4.344, 16.789], [8.007, 2.422, 21.634], [0.031, 9.407, 21.821], [4.762, 3.546, 15.296], [6.626, 9.115, 19.368], [1.498, 2.411, 23.212], [8.037, 7.659, 23.585], [5.29, 2.169, 18.315], [5.596, 7.666, 23.649], [5.855, 7.312, 18.663], [8.707, 9.871, 16.093], [7.964, 0.892, 14.827], [1.373, 7.167, 19.105], [4.161, 4.163, 22.119], [6.749, 2.414, 23.216], [5.277, 9.411, 21.828], [1.192, 4.456, 18.972], [9.376, 0.756, 19.919], [4.748, 0.109, 16.412], [10.152, 5.864, 17.165], [3.889, 4.095, 20.012], [2.296, 9.767, 17.105], [0.346, 7.66, 23.644], [3.306, 2.354, 19.203], [5.601, 0.663, 23.642], [9.413, 7.657, 22.117], [5.594, 4.163, 23.648], [5.565, 0.137, 18.319], [4.166, 0.664, 22.116], [2.785, 7.659, 23.587], [6.745, 5.912, 23.22], [5.282, 2.415, 21.827], [8.593, 9.487, 19.385], [5.274, 5.914, 21.833], [1.472, 1.132, 16.734], [2.755, 9.41, 21.631], [10.153, 6.029, 19.229], [8.1, 6.421, 16.554], [9.66, 9.073, 17.762], [1.497, 9.407, 23.212], [0.058, 2.654, 17.036], [8.007, 9.41, 21.632], [9.961, 2.54, 19.021], [0.343, 4.158, 23.646], [9.418, 0.659, 22.114], [6.747, 9.411, 23.214], [1.47, 1.334, 18.902], [4.076, 0.551, 19.844], [1.493, 5.907, 23.216], [9.399, 7.741, 20.05], [3.304, 3.008, 14.189], [1.229, 4.68, 12.304], [4.892, 5.628, 18.258], [6.796, 2.665, 16.324], [4.589, 5.936, 15.94], [6.986, 4.104, 19.631], [1.055, 7.805, 16.695], [4.543, 2.139, 12.639], [2.419, 9.311, 19.467], [1.383, 10.311, 11.886], [7.387, 4.824, 15.779], [1.738, 4.27, 14.765], [4.107, 7.418, 19.995], [7.105, 0.779, 12.716], [3.539, 8.042, 15.602], [4.444, 8.835, 18.028], [10.461, 1.091, 13.666], [9.374, 4.252, 20.012]]}, "structure_after_r2SCAN": {"cell_angstrom": [10.5, 10.5, 29.0], "elements": "O Si O O Si O O O O O O O Si Si O O Si Si O O Si O O O O O O Si Si O Si Si O Si Si Si O Si O O O Si Si O O O O O Si Si O O Si Si O O O O O O Si O O O O Si O O O O Si O O O O Hf O O Hf O O O O O O O Hf O O O O O O Hf O O O O Hf O O O Hf Hf O O Hf Hf O O O O O O O O Hf O Hf O Hf Hf O Hf O Hf O Hf O Hf Hf O Hf O O Hf O Hf Hf O O Hf O Hf Ca O La Ca Ca Ca O Ca O O O O La O O Ca O", "tags": "11101010001001110000010010011111101100010101111100010010000101001011001012222211221111222121212211221211112221111112122212222121211121212221121111111111111111111", "positions_angstrom": [[0.345, 7.901, 12.276], [1.695, 8.668, 11.766], [0.265, 1.433, 10.079], [10.174, 3.996, 5.351], [4.316, 1.99, 11.001], [6.128, 1.006, 5.828], [5.655, 1.368, 10.336], [4.032, 7.667, 8.452], [0.287, 7.834, 7.666], [8.171, 8.088, 8.016], [3.024, 8.385, 12.647], [9.475, 1.37, 5.742], [5.433, 10.312, 6.723], [3.223, 4.648, 9.61], [9.65, 8.502, 10.041], [8.838, 9.706, 12.298], [9.619, 8.668, 8.416], [2.504, 10.096, 6.984], [2.319, 4.42, 5.729], [2.261, 8.677, 6.182], [0.765, 8.012, 6.122], [6.804, 7.042, 10.01], [1.303, 0.606, 6.611], [10.314, 9.224, 5.511], [6.291, 5.133, 11.78], [5.412, 8.695, 6.405], [7.575, 3.194, 5.652], [4.682, 4.948, 11.583], [4.558, 8.758, 12.167], [4.078, 5.861, 10.351], [6.802, 6.7, 11.578], [9.371, 2.246, 10.41], [9.704, 3.81, 9.952], [4.936, 7.294, 7.148], [3.903, 9.104, 16.303], [1.523, 1.289, 11.09], [6.409, 2.52, 7.955], [6.594, 1.3, 9.016], [6.242, 6.45, 7.595], [1.794, 4.526, 10.196], [8.523, 5.543, 8.574], [9.354, 8.346, 11.667], [10.264, 0.127, 6.395], [8.091, 1.449, 9.651], [1.494, 2.366, 12.286], [5.534, 7.432, 12.268], [4.365, 3.588, 10.49], [5.33, 9.911, 12.895], [9.132, 2.937, 6.059], [0.816, 5.0, 5.983], [6.099, 10.469, 8.206], [2.02, 8.056, 10.291], [6.217, 2.586, 6.33], [9.75, 4.507, 8.448], [3.681, 4.721, 12.792], [9.269, 3.171, 7.663], [0.504, 5.069, 7.581], [4.152, 6.164, 6.271], [0.719, 6.55, 5.418], [4.347, 9.162, 10.567], [3.755, 4.588, 6.502], [6.458, 7.218, 16.469], [2.544, 9.824, 8.576], [3.454, 4.271, 8.066], [8.318, 7.088, 12.022], [7.463, 6.754, 8.588], [2.979, 1.383, 10.357], [9.038, 2.195, 11.976], [3.888, 0.28, 6.582], [4.923, 3.544, 6.003], [3.274, 8.663, 9.461], [9.679, 10.195, 7.858], [0.075, -0.057, 15.529], [2.878, 2.236, 21.385], [0.152, 2.228, 21.58], [4.282, 7.477, 21.875], [2.91, 0.479, 23.336], [8.162, 0.48, 23.336], [3.143, 5.662, 19.008], [8.929, 7.803, 15.188], [0.146, 5.724, 21.584], [8.156, 3.978, 23.351], [2.648, 5.706, 16.9], [2.798, 2.694, 17.024], [7.583, -0.038, 17.353], [2.268, 1.316, 14.738], [9.529, 3.975, 21.875], [2.906, 3.976, 23.346], [0.472, 0.473, 23.395], [8.26, 2.642, 18.081], [2.87, 5.722, 21.388], [7.854, 6.03, 18.361], [8.12, 5.722, 21.39], [1.4, 4.189, 16.635], [8.129, 2.238, 21.39], [0.153, 9.222, 21.576], [4.863, 3.409, 15.15], [6.702, 8.914, 19.141], [1.62, 2.227, 22.968], [8.159, 7.475, 23.341], [5.394, 1.973, 18.087], [5.718, 7.482, 23.405], [5.968, 7.117, 18.408], [8.805, 9.655, 15.893], [8.074, 0.798, 14.684], [1.48, 6.994, 18.878], [4.282, 3.979, 21.875], [6.871, 2.23, 22.972], [5.399, 9.227, 21.583], [1.322, 4.29, 18.772], [9.489, 0.548, 19.68], [4.831, -0.048, 16.178], [10.262, 5.677, 16.962], [4.023, 3.917, 19.761], [2.396, 9.584, 16.882], [0.468, 7.476, 23.4], [3.441, 2.181, 18.965], [5.722, 0.479, 23.398], [9.534, 7.473, 21.872], [5.715, 3.978, 23.404], [5.656, -0.065, 18.089], [4.288, 0.48, 21.871], [2.907, 7.475, 23.342], [6.866, 5.728, 22.975], [5.403, 2.231, 21.582], [8.663, 9.297, 19.166], [5.396, 5.73, 21.589], [1.56, 0.95, 16.556], [2.877, 9.226, 21.387], [10.257, 5.864, 19.033], [8.226, 6.243, 16.32], [9.727, 8.849, 17.531], [1.619, 9.223, 22.967], [0.139, 2.47, 16.844], [8.129, 9.226, 21.388], [10.065, 2.338, 18.837], [0.465, 3.974, 23.401], [9.539, 0.475, 21.87], [6.869, 9.227, 22.969], [1.581, 1.163, 18.691], [4.181, 0.356, 19.598], [1.615, 5.722, 22.972], [9.496, 7.566, 19.809], [3.348, 2.881, 14.124], [1.247, 4.628, 12.336], [4.973, 5.467, 17.987], [6.914, 2.509, 16.186], [4.665, 5.799, 15.702], [7.117, 3.926, 19.489], [1.181, 7.61, 16.499], [4.523, 2.049, 12.565], [2.537, 9.121, 19.249], [1.381, 10.281, 11.767], [7.592, 4.631, 15.526], [1.74, 4.12, 14.599], [4.227, 7.242, 19.749], [7.109, 0.762, 12.655], [3.641, 7.889, 15.336], [4.555, 8.633, 17.753], [10.462, 1.117, 13.631], [9.496, 4.072, 19.776]]}, "run_times": ["melt and quench of 2 cells with the learned potential PET-MAD, 64 runs (161 atoms): 1,942 to 5,912 s each on 4 vCPUs (AMD EPYC, Intel Xeon).", "r²SCAN relaxation, 128 runs (161 atoms): 113 to 760 s each on 16 vCPUs (AMD EPYC, Intel Xeon).", "HSE06 single point, 4 runs (161 atoms): 579 to 783 s each on 16 vCPUs (AMD EPYC, Intel Xeon)."]}